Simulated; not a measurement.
{"formula": "Al4B6O15", "space_group": "R3", "property": "band gap", "method": {"name": "HSE06, without phonons or spin–orbit coupling, but for the values that name the coupling", "program": "dft"}, "notes": ["HSE06's band edges were sought on its k-mesh, at points where the ground state's bands lie at or near their edges, and where its own levels pointed to a narrower gap. So a place that symmetry doesn't fix is usually taken from those bands, and is only rough.", "Coordinates of k are in the reciprocal axes of the conventional cell."], "structure": {"cell": {"a": 11.439, "c": 6.48}, "sites": [["Al", "3a", 0, 0, 0], ["Al", "9b", 0.0242, 0.7674, 0.0578], ["B", "9b", 0.185, 0.0421, 0.3135], ["B", "9b", 0.1968, 0.1355, 0.6579], ["O", "9b", 0.0578, 0.155, 0.1804], ["O", "9b", 0.0702, 0.6844, 0.2594], ["O", "9b", 0.1549, 0.1176, 0.8593], ["O", "9b", 0.1622, 0.0274, 0.5254], ["O", "9b", 0.1748, 0.798, 0.8999]], "relaxed_in": "r²SCAN", "starting_structure": "a calculated one from the Materials Project"}, "values": {"band_gap_eV": 7.76, "gap_type": "indirect", "valence_top_at": "near zone-boundary point k = (1, 0, 0)", "conduction_bottom_at": "Γ", "least_direct_gap_eV": 7.95, "least_direct_gap_at": "Γ", "band_gap_with_spin_orbit_eV": 7.76}, "ground_state": {"method": "r²SCAN", "program": "dft", "energy_above_hull_meV_per_atom": 0, "band_gap_eV": 6.59, "magnetic_order": "none"}, "notes_on_the_results": {"notes": ["Spin–orbit coupling doesn't change the gap in r²SCAN on this structure, and so is taken not to change HSE06's."], "on_the_method": {"known_error": "In our tests on 19 crystals other than halides to which it gave over 6 eV, HSE06 missed the measured gap, mostly an edge of absorption, by 0.65 eV on average, and was usually too narrow."}}, "run_times": {"this_property": ["HSE06 single point (25 atoms, 3×3×3 k-mesh): 20 s on 16 vCPUs (AMD EPYC).", "r²SCAN+SOC single point with band energies (25 atoms, 54 k-points, with a search for the band edges): 2.3 min on 16 vCPUs (AMD EPYC).", "Together these used 42 vCPU-minutes.", "Of these, the runs added for a study of the band edges with spin–orbit coupling used 37 vCPU-minutes."]}}